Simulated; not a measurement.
{"formula": "Mg2IrPd", "space_group": "Fm-3m", "property": "Mössbauer parameters", "of": {"nucleus": "193Ir"}, "method": {"name": "r²SCAN", "program": "dft", "known_error": "In our tests its isomer shifts missed 7 measured ones by 0.12 mm/s on average, of a range of 2.5, but none was in an alloy."}, "notes": ["The parameters are for atoms at rest. They are calculated with harder PAW data than usual. Velocities are for the γ ray of 73 keV.", "The isomer shift is against Ir metal, from the density at the nucleus by a straight line that is fitted to the measured shifts of 7 sites. So few sites make the known error itself unsure, and five of them are complex ions, which we calculated in salts of our own choice.", "The values leave out spin–orbit coupling."], "structure": {"cell": {"a": 6.225}, "sites": [["Mg", "8c", 0.25, 0.25, 0.25], ["Ir", "4a", 0, 0, 0], ["Pd", "4b", 0.5, 0.5, 0.5]], "relaxed_in": "r²SCAN", "starting_structure": "a calculated one from the Alexandria database"}, "values": {"sites": {"Ir": {"isomer_shift_mm_per_s": -0.33, "quadrupole_splitting_mm_per_s": 0}}}, "ground_state": {"method": "r²SCAN", "program": "dft", "energy_above_hull_meV_per_atom": 39, "magnetic_order": "none"}, "notes_on_the_results": {"notes": ["By Löwdin's projections, Ir's d orbitals hold 8.73 electrons. These counts move charge from anions to cations, so they compare only between sites with like neighbours, and to about 0.03 electron."]}, "run_times": {"this_property": ["r²SCAN single point with electric field gradients, 2 runs (4 atoms, 800 eV cutoff): 36 s (19×19×19 k-mesh) and 77 s (25×25×25 k-mesh) on 4 vCPUs (Intel Xeon).", "r²SCAN single point (4 atoms, 15×15×15 k-mesh): 13 s on 4 vCPUs (Intel Xeon).", "Together these used 8.4 vCPU-minutes."]}}